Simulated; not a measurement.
{"formula": "RbKOsCl6", "space_group": "P312", "property": "effective masses", "method": {"name": "r²SCAN+rVV10 without spin–orbit coupling or phonons, as the bare bands' conductivity masses, averaged over each edge's carriers at 300 K", "program": "The DFT code and BoltzTraP2 26.3.1"}, "notes": ["A carrier's mass is the harmonic mean over directions.", "The distance to the next band is the least at one k-point, among the states within 0.1 eV of the edge.", "The masses are averaged over magnetic domains.", "Spin–orbit coupling on its heavy atoms can change the masses markedly.", "The moments are held in their order, which a real crystal may have lost at 300 K. Another order, even of nearly the same energy, can halve or double a heavy mass.", "Values are capped at 50 mₑ. A heavier mass is only rough, and the interpolation's noise can make it far too light.", "The remaining notes are on the crystal's structure and ground state.", "Without a U, the gap in r²SCAN+rVV10 of a compound with moments on an open d shell can be several times too narrow.", "The magnetic orders were compared without spin–orbit coupling, which is strong on Os, and can change which is lowest.", "r²SCAN+rVV10 can choose the wrong magnetic order, or give one to a crystal that really has none."], "caution": "Some of these results are doubtful; see the notes after them.", "structure": {"cell": {"a": 7.312, "c": 6.215}, "sites": [["Rb", "1a", 0, 0, 0], ["K", "1d", "1/3", "2/3", 0.5], ["Os", "1f", "2/3", "1/3", 0.5], ["Cl", "6l", 0.407, 0.0726, 0.7197]], "relaxed_in": "r²SCAN+rVV10", "starting_structure": "a calculated one from the Alexandria database"}, "values": {"electron_mass_mₑ": 25, "electron_masses_by_direction_mₑ": {"in the ab plane": 18, "along c": "over 50"}, "electron_density_of_states_mass_mₑ": 11, "effective_density_of_conduction_states_at_300_K_per_cm3": 9.3e+20, "distance_to_the_next_conduction_band_of_its_spin_eV": 0.0, "hole_mass_mₑ": 27, "hole_masses_by_direction_mₑ": {"in the ab plane": 21, "along c": "over 50"}, "hole_density_of_states_mass_mₑ": 13, "effective_density_of_valence_states_at_300_K_per_cm3": 1.1e+21, "distance_to_the_next_valence_band_of_its_spin_eV": 0.48}, "ground_state": {"method": "r²SCAN+rVV10", "program": "dft", "energy_above_hull_meV_per_atom": 114, "magnetic_order": "antiferromagnetic"}, "notes_on_the_results": {"notes": ["Electrons: 18.5 mₑ in the ab plane and 72 along c, with a harmonic mean of 24.6. Their density-of-states mass, with all bands and valleys, is 11.1 mₑ. At the edge's own wavevector, the next band of its spin lies 0.12 eV higher. Among the states within 0.1 eV of the edge, that vertical distance falls to zero.", "Holes: 21.3 mₑ in the ab plane and 57 along c, with a harmonic mean of 27.0. Their density-of-states mass, with all bands and valleys, is 12.6 mₑ. At the edge's own wavevector, the next band of its spin lies 0.49 eV lower. Among the states within 0.1 eV of the edge, that vertical distance falls to about 0.48 eV.", "The gap of these bands, 0.49 eV, is well under HSE06's, 1.67, so their edges may be other states than the real ones, or have other shapes.", "The magnetic cell is twice as large as the crystal's primitive cell. That folds the bands, so the next band can be the same one, brought from another wavevector.", "The remaining notes are on the crystal's structure and ground state.", "In its magnetic order, a distortion strains the crystal by up to 1.4% and shifts atoms by up to 0.10 Å, which is averaged out in the structure that is given.", "By the formula's charges, its Os has four 5d electrons, and in an octahedron spin–orbit coupling usually leaves such an ion with no moment (J = 0). So the real crystal may well have no moments on Os, and no order of them. In our tests K₂OsBr₆ and Ba₂YIrO₆ kept their moments even with the coupling, though both are really non-magnetic (Warzanowski et al., doi:10.1103/PhysRevB.108.125120, 2023; and Hammerath et al., arXiv:1707.06027, 2017)."], "on_the_method": {"known_error": "We have no test on magnets or on bands as narrow as its electrons' and holes', whose masses depend strongly on the functional, and whose real carriers often hop as small polarons."}}, "run_times": {"this_property": ["r²SCAN+rVV10 single point with band energies, 5 runs (18 atoms, 75 k-points, spin-polarised): from 20 s (bands at 1 k-point) to 3.7 min (bands at 320 k-points) on 16 vCPUs (Intel Xeon), summing to 8.7 min.", "BoltzTraP2, band interpolation and Boltzmann transport (18 atoms, 8 bands, 67 irreducible k-points): 5 s on 4 vCPUs (AMD EPYC).", "Together these used 2.3 vCPU-hours."]}}